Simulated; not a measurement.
{"formula": "TlBiCoCl6", "space_group": "P312", "property": "refractive index and optical absorption", "method": {"name": "r²SCAN+U+rVV10 by independent particles, moved to HSE06's gap, without excitons, local fields, phonons or spin–orbit coupling", "program": "dft", "known_error": "We have no test on magnets, and in our tests on 54 other crystals with direct gaps over 1.2 eV, it missed the refractive index measured below the gap by 3% on average."}, "notes": ["In a magnet one shift for all transitions is crude, and those within an ion's own shell, which colour many such crystals, are missing. If p, d or f levels of Tl and Bi form a band edge, spin–orbit coupling mixes them, which can brighten a weak or forbidden transition, though not one that parity forbids, and can shrink the spread between polarisations.", "Spin–orbit coupling, which is left out, narrows the band gap by an estimated 0.20 eV, and may move the onsets by as much.", "The onsets share the error of HSE06's gap. In our tests on 44 magnetic insulators of 3d metals, HSE06 missed the measured gap, mostly an edge of absorption, by 0.7 eV on average, and was usually too wide.", "Coordinates of k are in the reciprocal axes of the conventional cell.", "The remaining notes are on the crystal's structure and ground state.", "In our tests on five chlorides and bromides, the gap in r²SCAN with a U was up to 1.5 eV too narrow.", "With spin–orbit coupling a gap in r²SCAN+U+rVV10 is usually too narrow, so it needn't be nearer the real one than the gap without.", "r²SCAN+U+rVV10 can choose the wrong magnetic order, or give one to a crystal that really has none."], "caution": "The crystal's structure or ground state is in some doubt; see the notes after the results.", "values": {"refractive_index_at_long_wavelengths": 1.94, "electronic_permittivity": 3.75, "refractive_index_at_589_nm": 1.99, "refractive_index_at_589_nm_by_polarisation": {"across c": 2.01, "along c": 1.97}, "birefringence_at_long_wavelengths": 0.035, "birefringence_at_589_nm": 0.039, "abbe_number": 22, "onset_of_direct_absorption_at_1_per_μm_eV": 3.88, "onset_above_band_gap_eV": 0.22, "onset_of_direct_absorption_at_10_per_μm_eV": 4.96, "direct_absorption_at_589_nm_per_μm": 0, "efficiency_of_an_ideal_solar_cell_0.5_μm_thick_by_direct_absorption_percent": 0.1}, "structure": {"cell": {"a": 6.744, "c": 6.77}, "sites": [["Tl", "1a", 0, 0, 0], ["Bi", "1d", "1/3", "2/3", 0.5], ["Co", "1f", "2/3", "1/3", 0.5], ["Cl", "6l", 0.3811, 0.0285, 0.2858]], "relaxed_in": "r²SCAN+U+rVV10 (U = 2.3 eV on Co)", "starting_structure": "a calculated one from the Alexandria database"}, "ground_state": {"method": "r²SCAN+U+rVV10", "program": "dft", "energy_above_hull_meV_per_atom": 48, "magnetic_order": "ferromagnetic", "kind_of_order_is_decided_in_this_method": false}, "notes_on_the_results": {"notes": ["Every transition is moved up by 0.91 eV, which makes the least direct gap 3.88 eV, as in HSE06. The band gap in HSE06 is 3.66 eV, and without a phonon or the flip of a spin nothing is absorbed between the two.", "The transition across r²SCAN+U+rVV10's least direct gap, at a point near k = (0.33, 0, 0), is weak: its Kane energy 2|p|²/m is 0.11 eV, as a mean over polarisations (0.17 across c and 0.00 along c). The first transition at that point whose mean Kane energy is 1 eV or more lies 1.59 eV higher.", "Some polarisation reaches 1 per μm at 3.88 eV, and at 4.39 eV all of them do, a spread of 0.51 eV. By axis, it is first reached at 3.88 eV across c and 4.38 eV along c. In between, the strongest absorption falls back to 0.90 per μm, at 4.32 eV.", "Up to 11 eV, the mean ε₂, smoothed by 0.1 eV, has peaks of 6.1 at 5.7 eV and 6.0 at 7.1 eV.", "The remaining notes are on the crystal's structure and ground state.", "The magnetic order is undecided, since the lowest states are too close to rank with confidence.", "The gap depends on the order: in r²SCAN+U+rVV10 and on the same k-points, another state, with opposed spins and no net moment, has a gap that is 0.09 eV wider."]}, "run_times": {"this_property": ["HSE06 single point with band energies (9 atoms, 3×3×3 k-mesh, bands at 5 k-points, spin-polarised): 48 s on 16 vCPUs (Intel Xeon).", "r²SCAN+U+rVV10 single point with independent-particle optics (9 atoms, 192 k-points, 98 bands, k·p interpolation between the k-points, spin-polarised): 64 s on 16 vCPUs (Intel Xeon).", "r²SCAN+U+rVV10 single point with independent-particle optics (9 atoms, 192 k-points, 1 k-point for the optics, 26 empty bands, spin-polarised): 91 s on 16 vCPUs (Intel Xeon).", "Together these used 54 vCPU-minutes."]}}